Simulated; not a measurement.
{"formula": "YCuS2", "space_group": "P2_12_12_1", "property": "infrared spectrum", "method": {"name": "r²SCAN, from the harmonic vibrations at Γ and the Born charges", "program": "dft", "known_error": "In our tests of r²SCAN on 200 measured infrared and Raman lines of 41 crystals, half of the frequencies were within 1.6% and nine in ten within 7%, soft ones worst, but no intensity was compared with a measurement."}, "notes": ["By symmetry, the optical modes are 12A, seen in Raman spectra alone; and 11B1 + 11B2 + 11B3, seen in both Raman and infrared spectra.", "Only a few kinds of bond are examined in naming a mode's motion, so it may also stretch others.", "The lines are at their harmonic, transverse frequencies. Stability away from Γ wasn't calculated. Intensities are areas, averaged over directions and for a mole of the formula as it's written. A relative one has the largest as 100, and is null where symmetry forbids the line. Brackets give the direction of the field that is absorbed. Only the main shares of the kinetic energy are given.", "The remaining notes are on the crystal's structure and ground state.", "r²SCAN puts Cu's and Ag's filled d levels too high, so such a compound's gap is typically 0.6 to 1.1 eV too narrow, and can close."], "caution": "The crystal's structure or ground state is in some doubt; see the notes after the results.", "structure": {"cell": {"a": 4.21, "b": 6.059, "c": 12.557}, "sites": [["Y", "4a", 0.2272, 0.1862, 0.1233], ["Cu", "4a", 0.008, 0.3111, 0.6287], ["S", "4a", 0.2266, 0.1127, 0.7767], ["S", "4a", 0.2331, 0.5241, 0.9804]], "relaxed_in": "r²SCAN", "starting_structure": "a calculated one from the Materials Cloud three-dimensional crystals database, as copied in the data set Massive Atomic Diversity"}, "values": {"infrared_active_lines": 33, "strongest_line_cm-1": 197, "its_intensity_km_per_mol": 527, "total_intensity_km_per_mol": 1817, "highest_polar_longitudinal_frequency_cm-1": 364, "lines": [{"frequency_cm-1": 54, "symmetry": "A", "relative_intensity": null, "raman_active": true, "kinetic_energy": "Cu 46%, Y 38%, S 16%"}, {"frequency_cm-1": 61, "symmetry": "A", "relative_intensity": null, "raman_active": true, "kinetic_energy": "Cu 44%, Y 38%, S 18%"}, {"frequency_cm-1": 73, "symmetry": "B2 (∥ b)", "relative_intensity": 0, "raman_active": true, "kinetic_energy": "Cu 97%"}, {"frequency_cm-1": 73, "symmetry": "B1 (∥ c)", "relative_intensity": 0, "raman_active": true, "kinetic_energy": "Cu 58%, Y 28%"}, {"frequency_cm-1": 76, "symmetry": "B1 (∥ c)", "relative_intensity": 1, "raman_active": true, "kinetic_energy": "Cu 72%, Y 22%"}, {"frequency_cm-1": 77, "symmetry": "A", "relative_intensity": null, "raman_active": true, "kinetic_energy": "Cu 59%, Y 32%"}, {"frequency_cm-1": 82, "symmetry": "B3 (∥ a)", "relative_intensity": 0, "raman_active": true, "kinetic_energy": "Cu 81%, Y 15%"}, {"frequency_cm-1": 88, "symmetry": "A", "relative_intensity": null, "raman_active": true, "kinetic_energy": "Cu 62%, Y 29%"}, {"frequency_cm-1": 95, "symmetry": "B2 (∥ b)", "relative_intensity": 0, "raman_active": true, "kinetic_energy": "Cu 57%, Y 34%"}, {"frequency_cm-1": 95, "symmetry": "B3 (∥ a)", "relative_intensity": 0, "raman_active": true, "kinetic_energy": "Cu 74%, Y 17%"}, {"frequency_cm-1": 100, "symmetry": "B3 (∥ a)", "relative_intensity": 0, "raman_active": true, "kinetic_energy": "Cu 79%, Y 16%"}, {"frequency_cm-1": 102, "symmetry": "B1 (∥ c)", "relative_intensity": 1, "raman_active": true, "kinetic_energy": "Cu 66%, Y 27%"}, {"frequency_cm-1": 104, "symmetry": "B2 (∥ b)", "relative_intensity": 0, "raman_active": true, "kinetic_energy": "Cu 54%, Y 32%"}, {"frequency_cm-1": 111, "symmetry": "B1 (∥ c)", "relative_intensity": 0, "raman_active": true, "kinetic_energy": "Y 62%, Cu 26%"}, {"frequency_cm-1": 114, "symmetry": "B2 (∥ b)", "relative_intensity": 0, "raman_active": true, "kinetic_energy": "Cu 46%, Y 43%"}, {"frequency_cm-1": 122, "symmetry": "A", "relative_intensity": null, "raman_active": true, "kinetic_energy": "Cu 67%, Y 29%"}, {"frequency_cm-1": 132, "symmetry": "B3 (∥ a)", "relative_intensity": 1, "raman_active": true, "kinetic_energy": "Y 68%, S 17%, Cu 15%"}, {"frequency_cm-1": 139, "symmetry": "B2 (∥ b)", "relative_intensity": 1, "raman_active": true, "kinetic_energy": "Y 80%, S 20%"}, {"frequency_cm-1": 143, "symmetry": "B1 (∥ c)", "relative_intensity": 0, "raman_active": true, "kinetic_energy": "Y 42%, Cu 32%, S 27%"}, {"frequency_cm-1": 153, "symmetry": "B3 (∥ a)", "relative_intensity": 3, "raman_active": true, "kinetic_energy": "Y 79%"}, {"frequency_cm-1": 163, "symmetry": "A", "relative_intensity": null, "raman_active": true, "kinetic_energy": "S 79%", "motion": "stretches Cu–S"}, {"frequency_cm-1": 183, "symmetry": "B2 (∥ b)", "relative_intensity": 9, "raman_active": true, "kinetic_energy": "S 88%", "motion": "stretches Cu–S"}, {"frequency_cm-1": 194, "symmetry": "A", "relative_intensity": null, "raman_active": true, "kinetic_energy": "Y 79%"}, {"frequency_cm-1": 197, "symmetry": "B3 (∥ a)", "relative_intensity": 100, "raman_active": true, "kinetic_energy": "S 66%, Y 31%"}, {"frequency_cm-1": 205, "symmetry": "A", "relative_intensity": null, "raman_active": true, "kinetic_energy": "S 82%, Y 17%"}, {"frequency_cm-1": 208, "symmetry": "B1 (∥ c)", "relative_intensity": 76, "raman_active": true, "kinetic_energy": "S 75%, Y 15%", "motion": "stretches Cu–S"}, {"frequency_cm-1": 221, "symmetry": "B2 (∥ b)", "relative_intensity": 64, "raman_active": true, "kinetic_energy": "S 72%, Y 28%"}, {"frequency_cm-1": 222, "symmetry": "B3 (∥ a)", "relative_intensity": 11, "raman_active": true, "kinetic_energy": "S 92%"}, {"frequency_cm-1": 224, "symmetry": "B1 (∥ c)", "relative_intensity": 0, "raman_active": true, "kinetic_energy": "S 76%, Y 22%"}, {"frequency_cm-1": 235, "symmetry": "B2 (∥ b)", "relative_intensity": 7, "raman_active": true, "kinetic_energy": "S 91%"}, {"frequency_cm-1": 235, "symmetry": "B1 (∥ c)", "relative_intensity": 0, "raman_active": true, "kinetic_energy": "S 80%, Y 18%"}, {"frequency_cm-1": 241, "symmetry": "B3 (∥ a)", "relative_intensity": 0, "raman_active": true, "kinetic_energy": "S 91%", "motion": "stretches Cu–S"}, {"frequency_cm-1": 242, "symmetry": "B1 (∥ c)", "relative_intensity": 0, "raman_active": true, "kinetic_energy": "S 85%"}, {"frequency_cm-1": 256, "symmetry": "A", "relative_intensity": null, "raman_active": true, "kinetic_energy": "S 90%"}, {"frequency_cm-1": 258, "symmetry": "B2 (∥ b)", "relative_intensity": 3, "raman_active": true, "kinetic_energy": "S 85%"}, {"frequency_cm-1": 260, "symmetry": "A", "relative_intensity": null, "raman_active": true, "kinetic_energy": "S 95%", "motion": "stretches Cu–S"}, {"frequency_cm-1": 268, "symmetry": "B3 (∥ a)", "relative_intensity": 1, "raman_active": true, "kinetic_energy": "S 94%", "motion": "stretches Cu–S"}, {"frequency_cm-1": 277, "symmetry": "B1 (∥ c)", "relative_intensity": 24, "raman_active": true, "kinetic_energy": "S 94%", "motion": "stretches Cu–S"}, {"frequency_cm-1": 281, "symmetry": "A", "relative_intensity": null, "raman_active": true, "kinetic_energy": "S 94%"}, {"frequency_cm-1": 294, "symmetry": "B3 (∥ a)", "relative_intensity": 0, "raman_active": true, "kinetic_energy": "S 93%"}, {"frequency_cm-1": 303, "symmetry": "B2 (∥ b)", "relative_intensity": 5, "raman_active": true, "kinetic_energy": "S 92%", "motion": "stretches Cu–S"}, {"frequency_cm-1": 314, "symmetry": "B2 (∥ b)", "relative_intensity": 22, "raman_active": true, "kinetic_energy": "S 86%"}, {"frequency_cm-1": 316, "symmetry": "A", "relative_intensity": null, "raman_active": true, "kinetic_energy": "S 90%"}, {"frequency_cm-1": 348, "symmetry": "B1 (∥ c)", "relative_intensity": 12, "raman_active": true, "kinetic_energy": "S 96%"}, {"frequency_cm-1": 364, "symmetry": "B3 (∥ a)", "relative_intensity": 0, "raman_active": true, "kinetic_energy": "S 86%"}]}, "ground_state": {"method": "r²SCAN", "program": "dft", "energy_above_hull_meV_per_atom": 52, "magnetic_order": "none"}, "notes_on_the_results": {"notes": ["The Born charges, as means over directions and each element's atoms, are 4.25 for Y, 0.76 for Cu and −2.50 for S. A line's dipole needn't follow from the mean Born charges, since their principal values run from −3.35 to −1.65 for S.", "The remaining notes are on the crystal's structure and ground state.", "The crystal lies 52 meV per atom above another structure of this formula, one from the Materials Project in space group Pnma."]}, "run_times": {"this_property": ["r²SCAN DFPT Γ-point phonons, permittivity and Born charges with their ground state (16 atoms, 72 k-points, further k-points of its own for the field's response): 85 s on 16 vCPUs (AMD EPYC)."]}}